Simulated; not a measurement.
{"series": "Guests put into the same voids of amorphous WN, in which only the guest changes", "guest": "La", "host": "amorphous WN", "what": "One extra La atom, put in turn into each cell's roomiest void and the roomiest that lies 4.5 Å or more from that, and the lowest way that was found out of the place in which it comes to rest. That can be the site of a host atom, which it has pushed away. These are single hops, often uphill or with neighbours moving too, and not a path across the film.", "method": "Plane-wave PAW DFT in our DFT code, in neutral cells at the host's own lattice, with a Gaussian smearing of 0.1 eV and no vibrational terms. r²SCAN relaxed the atoms to about 0.025 eV/Å, and ran climbing-image elastic bands to 0.06, at the one k-point (¼, ¼, ¼) and without the program's default test that a top has only one unstable direction. Its energies are single points with a search for lower electronic states, on a shifted 2×2×2 mesh, with a smooth cutoff centred on 510 eV, and are extrapolated to no smearing. PBEsol and RPBE have the same structures, scaled to the host's volume in that functional, with no relaxation or search of their own, so a very low barrier can come out negative. They start from r²SCAN's state, or for a foreign guest from V to Ni afresh, with a moment on it.", "search": "The learned potential PET-MAD-S 1.6 let the guest fall, up to six times, to any lower state that it found within 2 Å or behind a barrier under 0.3 eV. It then pulled it in up to 16 directions until it rested in a well 2 Å or more away, and relaxed up to six of those paths. r²SCAN ran up to four of the lowest. From r²SCAN's start, another learned potential then made bands to up to 32 points around the guest, and r²SCAN ran up to three of the lowest. Where r²SCAN met a lower start, both searches proposed again from there, for up to six rounds in all. r²SCAN's lowest band from the last start that moves the guest 1.8 Å or more is given, with any that ends in a well preferred.", "definitions": "The solution energy is the cell's with the guest, less the host's and that of an atom of the guest's element. Where the host relaxed to a lower state once the guest was taken out, that state is the reference (host_settled_by_eV). The barrier is the path's top over its start, and the top over the element is the sum of those two. Any settling of the glass along the path counts in its top and end. Where the guest's resting place includes the chief moves of a still lower state, which the same cell reached once a guest was taken out in another run, that one is the reference (host_settled_in_another_run_by_eV). An element's reference is its crystal, relaxed in each functional: double hexagonal close-packed La. A rate is (kT/h) exp(−barrier/kT), with that prefactor assumed, for a guest that is already at the start. It ignores the hop back, and so is no rate of diffusion. Neighbours lie within 0.45 Å of the sum of the two covalent radii. Charges and volumes are Bader's, and are null where the program warned of unstable basins at or beside the guest, and for Be, whose charges proved erratic. Moments are Hirshfeld's, and in a host that is otherwise no magnet a small one on the cell alone may be an artefact. atoms_near lists those within 3.6 Å of the guest, by their x, y and z from it in Å. band is at the one k-point, and gives each image's distance of the guest from its start in Å, and its energy in eV. Of the other bands, an unfinished one was usually stopped as too high, so its top is no saddle, and one to no well ends under 0.05 eV below its top. band's_warnings are the program's own codes. estimated_change_at_a_relaxed_volume_eV comes from the pressures and the bulk modulus, and isn't included in any value.", "lab_check": "This missed its check. It rests on three loose measurements of Cu's activation energy, with a mark of 25% on average. The last probably includes the energy of solution, and our mean top over the element is 58% under it. We found no value that we could use for amorphous Ta–N, Ta–Si–N, Ti–Si–N, W–N or a carbide. In 32 scored cases in metallic glasses the same barrier was on average 53% off, and too low in all. So these single hops' barriers and rates shouldn't be taken for those of long-range diffusion. No solution energy was checked.", "known_errors": "Sites differ, so in nitrides and carbides a case's mean solution energy has a standard error of about 0.24 eV (34% of its typical size), and its mean barrier one of 0.23 eV (18%). In other hosts those are 0.16 eV (26%) and 0.18 eV (16%). A missed path leaves a barrier too high, and a missed site leaves a solution energy too high and usually its barrier too low. A settling of the glass that no run exposed counts as binding, and leaves a solution energy too low. The later rounds of the search lowered the first round's top by over 0.1 eV in 161 of 791 voids. In 5% of hops the motion across the top is chiefly the host's, so the barrier of the guest's own step may differ. In 15 cases, a search twice as hard from another seed moved 90 solution energies by a mean of 0.24 eV (31% of their mean size): 22 down and 14 up by over 0.1 eV, and at worst by 2.0. It moved 88 barriers by a mean of 0.29 eV (22% of their mean size): 22 down and 24 up by over 0.1 eV, and at worst by 2.5. It moved those 15 cases' mean barriers by a mean of 0.16 eV (12% of their mean size). Going from the one k-point to the mesh moved 1309 barriers of voids and vacancies by a mean of 0.05 eV (5% of their mean size), and a 3×3×3 mesh then moved 16 voids' barriers by a mean of 0.02 eV (1% of their mean size). VASP's r²SCAN, on the same structures, differed from 23 barriers by a mean of 0.005 eV (0.5% of their mean size). The test of a top's order left 13 voids' barriers unchanged, 12 of them in metallic glasses. Three more, in trial cells of nitrides, gave no comparison, as the repeat found a lower start. No larger cell was tried.", "the_host": {"cells": "3 periodic cells with no surface, chosen from four or five for a low energy and no strong Bragg peak, though so small a cell can be partly ordered or demixed. Learned potentials quenched them from the melt (NEP89, under 1 GPa, at about 200 and 500 K/ps; PET-MAD-S 1.6 at about 300 K/ps), with springs to keep hot anions from pairing. The learned PET-MAD-S 1.6 annealed each briefly and kept whichever of 360 or more local disturbances, swaps of unlike atoms among them, lowered it, and r²SCAN relaxed it to about zero stress. Such a glass can still settle further, and a deposited film can be more porous, less pure or crystalline.", "atoms_in_a_cell": {"N": 56, "W": 56}, "in_r²SCAN_without_spin": {"density_g_cm3": 14.01, "one_cell's_rough_bulk_modulus_GPa": 280, "states_at_the_Fermi_level_per_eV_and_atom": 0.3, "mean_Bader_charges_e": {"N": -1.47, "W": 1.47}}}, "over_the_voids": {"solution_energy_eV": {"count": 6, "mean": {"r²SCAN": -1.46, "PBEsol": -1.8, "RPBE": -1.21}, "r²SCAN's_range": [-2.71, 0.35], "r²SCAN's_standard_error": 0.44, "methods'_agreement_beyond_0.05_eV": {"on_each_member's_sign": {"agree": 6, "disagree": 0}, "on_each_pair's_order": {"agree": 13, "disagree": 2}}}, "barrier_eV": {"count": 6, "mean": {"r²SCAN": 3.04, "PBEsol": 2.94, "RPBE": 2.67}, "r²SCAN's_range": [1.35, 4.86], "r²SCAN's_standard_error": 0.62, "methods'_agreement_beyond_0.05_eV": {"on_each_member's_sign": {"agree": 6, "disagree": 0}, "on_each_pair's_order": {"agree": 14, "disagree": 0, "too_close_to_tell": 1}}}, "top_over_the_element_eV": {"count": 6, "mean": {"r²SCAN": 1.58, "PBEsol": 1.14, "RPBE": 1.46}, "r²SCAN's_range": [-0.73, 3.5], "r²SCAN's_standard_error": 0.62, "methods'_agreement_beyond_0.05_eV": {"on_each_member's_sign": {"agree": 6, "disagree": 0}, "on_each_pair's_order": {"agree": 15, "disagree": 0}}}}, "voids": [{"cell": 1, "doubts": ["Some of these results are doubtful; see the notes after them."], "solution_energy_eV": {"r²SCAN": -1.05, "PBEsol": -1.58, "RPBE": -0.89}, "barrier_eV": {"r²SCAN": 1.81, "PBEsol": 1.77, "RPBE": 1.55}, "top_over_the_element_eV": {"r²SCAN": 0.77, "PBEsol": 0.19, "RPBE": 0.67}, "end_over_start_eV": {"r²SCAN": 1.72, "PBEsol": 1.55, "RPBE": 1.4}, "barrier_in_VASP_on_the_same_structures_eV": {"r²SCAN": 1.83}, "log10_of_the_hop's_rate_per_s": {"100 °C": {"r²SCAN": -11.6, "PBEsol": -11.0, "RPBE": -8.1, "spread": 3.5}, "400 °C": {"r²SCAN": -0.4, "PBEsol": -0.1, "RPBE": 1.5, "spread": 1.9}}, "host_settled_in_another_run_by_eV": {"r²SCAN": 0.12}, "in_r²SCAN": {"start's_distance_from_the_void_Å": 1.7, "at_the_start": {"neighbours": {"N": {"count": 7, "shortest_Å": 2.44, "mean_Å": 2.58}, "W": {"count": 14, "shortest_Å": 3.19, "mean_Å": 3.61}}, "charge_e": 1.91, "volume_Å³": 18.3, "moment_μB": 0.0, "atoms_near": "N 0.90 1.43 1.75; N -2.24 0.16 0.97; N 1.57 0.75 -1.84; N -1.75 0.19 -1.84; N 0.00 -1.14 2.28; N 2.34 -0.90 0.55; N -0.43 2.42 -1.72; W -0.14 0.91 -3.05; N 0.05 -1.21 -3.01; W -1.81 -1.84 -2.04; W -1.95 -0.65 2.70; W 2.84 0.72 1.80; W 3.27 0.00 -1.11; W -3.44 0.16 -0.63; W 1.87 -1.69 2.44"}, "host_atoms_displaced_over_1_Å_at_the_start": {"N": 8, "W": 8}, "rise_in_the_cell's_pressure_on_insertion_GPa": 4.19, "estimated_change_at_a_relaxed_volume_eV": {"solution_energy": -0.26, "barrier": -0.17}, "at_the_top": {"neighbours": {"N": {"count": 8, "shortest_Å": 2.3, "mean_Å": 2.85}, "W": {"count": 11, "shortest_Å": 2.99, "mean_Å": 3.55}}, "charge_e": 1.73, "volume_Å³": 20.1, "moment_μB": 0.1, "cell's_moment_μB": 0.6, "atoms_near": "N 0.35 0.62 2.19; N -1.74 1.86 0.67; N 2.57 0.76 0.33; N -2.43 -1.25 -0.95; N -1.93 -1.04 1.99; W -1.74 0.03 -2.44; N 2.13 -1.96 -0.97; W 1.09 -1.23 -2.60; N 0.91 -2.16 2.01; W 2.26 0.03 2.21; W -1.66 1.06 2.53; N 0.26 0.49 -3.15; W -1.17 -2.67 -1.66; W -0.17 -1.07 3.35"}, "moving_most_across_the_top": "the guest", "at_the_end": {"neighbours": {"N": {"count": 7, "shortest_Å": 2.32, "mean_Å": 2.72}, "W": {"count": 9, "shortest_Å": 3.1, "mean_Å": 3.34}}, "charge_e": 1.71, "volume_Å³": 19.4, "moment_μB": 0.0}, "jump_Å": 2.34, "neighbours_left_behind": 13, "other_atoms_that_moved_over_1_Å": [], "band": [[0.0, 0.0], [0.0, 0.16], [0.4, 0.5], [1.1, 1.45], [1.8, 1.88], [2.2, 1.8], [2.3, 1.8]], "other_bands'_tops_eV": ["1.88"], "moved_with_spin": false, "rise_in_the_cell's_pressure_from_start_to_top_GPa": 1.18}, "notes_on_the_results": {"doubts": ["The guest was still finding lower places when its search ended, so fewer ways out of the last were tried."]}}, {"cell": 1, "solution_energy_eV": {"r²SCAN": 0.35, "PBEsol": 0.44, "RPBE": 0.08}, "barrier_eV": {"r²SCAN": 3.15, "PBEsol": 2.97, "RPBE": 2.81}, "top_over_the_element_eV": {"r²SCAN": 3.5, "PBEsol": 3.41, "RPBE": 2.89}, "end_over_start_eV": {"r²SCAN": 2.0, "PBEsol": 1.9, "RPBE": 1.72}, "log10_of_the_hop's_rate_per_s": {"100 °C": {"r²SCAN": -29.7, "PBEsol": -27.2, "RPBE": -25.0, "spread": 4.7}, "400 °C": {"r²SCAN": -10.5, "PBEsol": -9.1, "RPBE": -7.9, "spread": 2.6}}, "in_r²SCAN": {"start's_distance_from_the_void_Å": 0.9, "at_the_start": {"neighbours": {"N": {"count": 8, "shortest_Å": 2.32, "mean_Å": 2.7}, "W": {"count": 14, "shortest_Å": 3.09, "mean_Å": 3.56}}, "charge_e": 1.81, "volume_Å³": 17.7, "moment_μB": 0.0, "atoms_near": "N -1.27 1.52 -1.21; N -2.06 -0.92 0.53; N 1.33 -1.05 -1.78; N 0.38 -1.68 1.91; N 1.58 2.07 -0.51; N 2.84 -0.22 0.62; W 1.98 -0.57 2.30; N -1.96 0.82 2.35; N 1.69 1.52 2.22; W -1.68 -1.22 2.54; W 0.05 -0.82 -3.18; W 0.29 2.62 -1.99; W -0.12 1.07 3.17; N 0.78 1.12 -3.10; W 0.84 3.12 1.09; W 0.02 -3.35 0.76; W 3.05 -1.46 -0.91"}, "host_atoms_displaced_over_1_Å_at_the_start": {"N": 2, "W": 4}, "rise_in_the_cell's_pressure_on_insertion_GPa": 7.74, "estimated_change_at_a_relaxed_volume_eV": {"solution_energy": -0.85, "barrier": -0.32}, "at_the_top": {"neighbours": {"N": {"count": 7, "shortest_Å": 2.28, "mean_Å": 2.56}, "W": {"count": 12, "shortest_Å": 2.9, "mean_Å": 3.47}}, "charge_e": 1.71, "volume_Å³": 17.2, "moment_μB": 0.0, "atoms_near": "N 1.11 1.97 -0.33; N -0.03 -2.18 -0.74; N -0.43 -0.99 2.09; N 0.69 0.38 -2.37; N -1.27 2.22 0.80; N -2.55 -0.38 0.87; W -0.22 2.22 -1.85; W -1.39 0.78 2.48; N -2.02 1.35 -1.87; W -0.33 -2.79 1.34; W -0.19 -1.45 -2.81; W 2.44 -0.51 -2.03; N -2.58 -1.52 -1.43; N 0.66 1.11 3.06; N 3.30 -0.52 -0.34; W 1.30 -0.87 3.04; W -3.31 0.36 -0.78; W 0.43 3.40 0.84"}, "moving_most_across_the_top": "the guest", "at_the_end": {"neighbours": {"N": {"count": 8, "shortest_Å": 2.37, "mean_Å": 2.58}, "W": {"count": 12, "shortest_Å": 2.88, "mean_Å": 3.44}}, "charge_e": 1.65, "volume_Å³": 16.8, "moment_μB": 0.0}, "jump_Å": 3.17, "neighbours_left_behind": 14, "other_atoms_that_moved_over_1_Å": ["N 1.2", "N 1.0", "W 1.0"], "band": [[0.0, 0.0], [0.1, 0.25], [1.1, 0.19], [1.4, 0.69], [1.3, 0.7], [1.5, 1.46], [1.7, 2.33], [2.7, 3.16], [3.3, 3.03], [3.2, 2.92], [3.2, 1.99]], "moved_with_spin": false, "rise_in_the_cell's_pressure_from_start_to_top_GPa": 1.32}}, {"cell": 2, "solution_energy_eV": {"r²SCAN": -2.08, "PBEsol": -2.45, "RPBE": -1.66}, "barrier_eV": {"r²SCAN": 4.86, "PBEsol": 4.76, "RPBE": 4.21}, "top_over_the_element_eV": {"r²SCAN": 2.78, "PBEsol": 2.31, "RPBE": 2.55}, "end_over_start_eV": {"r²SCAN": 4.31, "PBEsol": 4.14, "RPBE": 3.74}, "log10_of_the_hop's_rate_per_s": {"100 °C": {"r²SCAN": -52.7, "PBEsol": -51.3, "RPBE": -44.0, "spread": 8.7}, "400 °C": {"r²SCAN": -23.2, "PBEsol": -22.5, "RPBE": -18.4, "spread": 4.8}}, "in_r²SCAN": {"start's_distance_from_the_void_Å": 0.7, "at_the_start": {"neighbours": {"N": {"count": 9, "shortest_Å": 2.43, "mean_Å": 2.65}, "W": {"count": 12, "shortest_Å": 3.11, "mean_Å": 3.48}}, "charge_e": 1.85, "volume_Å³": 16.8, "moment_μB": 0.0, "atoms_near": "N -1.34 2.03 -0.04; N 1.16 -1.62 -1.44; N -1.66 -1.60 -1.10; N 0.36 0.86 2.42; N 0.10 -2.26 1.35; N 2.39 -0.41 1.16; N 1.39 2.32 0.15; N 0.83 1.30 -2.41; N -1.99 -0.52 2.02; W -0.29 -3.02 -0.65; W -2.75 0.99 1.15; W -0.09 2.77 1.53; W 0.06 2.93 -1.43; W 2.87 -1.46 -0.50; W 1.20 -1.06 2.86; W 3.12 1.11 -0.20; W 1.97 -0.27 -2.72"}, "host_atoms_displaced_over_1_Å_at_the_start": {"W": 1}, "rise_in_the_cell's_pressure_on_insertion_GPa": 2.43, "estimated_change_at_a_relaxed_volume_eV": {"solution_energy": -0.1, "barrier": -0.43}, "at_the_top": {"neighbours": {"N": {"count": 6, "shortest_Å": 2.3, "mean_Å": 2.52}, "W": {"count": 9, "shortest_Å": 2.85, "mean_Å": 3.2}}, "charge_e": 1.6, "volume_Å³": 17.8, "moment_μB": 0.0}, "moving_most_across_the_top": "N, 2.4 Å from the guest", "at_the_end": {"neighbours": {"N": {"count": 6, "shortest_Å": 2.36, "mean_Å": 2.54}, "W": {"count": 10, "shortest_Å": 2.89, "mean_Å": 3.26}}, "charge_e": 1.59, "volume_Å³": 17.8, "moment_μB": 0.0}, "jump_Å": 3.35, "neighbours_left_behind": 14, "other_atoms_that_moved_over_1_Å": ["N 1.4", "N 1.3"], "band": [[0.0, 0.0], [0.2, 0.59], [0.4, 0.81], [1.1, 0.93], [1.7, 2.63], [2.8, 4.1], [3.0, 4.76], [3.1, 4.3], [3.3, 4.07], [3.4, 4.05], [3.4, 4.01]], "band_ended_unconverged_with_forces_eV_Å": {"at_its_top": 0.025, "largest": 0.116}, "other_bands'_tops_eV": ["2.47 (to no well)"], "moved_with_spin": false, "rise_in_the_cell's_pressure_from_start_to_top_GPa": 3.37}}, {"cell": 2, "doubts": ["Some of these results are doubtful; see the notes after them."], "solution_energy_eV": {"r²SCAN": -2.71, "PBEsol": -3.32, "RPBE": -2.14}, "barrier_eV": {"r²SCAN": 4.85, "PBEsol": 4.66, "RPBE": 4.2}, "top_over_the_element_eV": {"r²SCAN": 2.14, "PBEsol": 1.34, "RPBE": 2.06}, "end_over_start_eV": {"r²SCAN": 4.82, "PBEsol": 4.68, "RPBE": 4.23}, "log10_of_the_hop's_rate_per_s": {"100 °C": {"r²SCAN": -52.7, "PBEsol": -50.1, "RPBE": -43.8, "spread": 8.9}, "400 °C": {"r²SCAN": -23.2, "PBEsol": -21.7, "RPBE": -18.3, "spread": 4.9}}, "in_r²SCAN": {"start's_distance_from_the_void_Å": 2.9, "at_the_start": {"neighbours": {"N": {"count": 8, "shortest_Å": 2.38, "mean_Å": 2.65}, "W": {"count": 12, "shortest_Å": 3.12, "mean_Å": 3.53}}, "charge_e": 1.85, "volume_Å³": 17.7, "moment_μB": 0.0, "atoms_near": "N 1.55 0.49 1.74; N 1.60 -0.66 -1.67; N -1.13 2.08 -0.62; N -1.51 -0.30 -1.98; N 1.77 -2.08 0.55; N -1.37 1.25 2.12; N -0.77 -2.26 1.67; N 1.98 2.11 -0.52; W -1.91 -2.22 -1.07; W 1.30 -1.53 2.43; W 0.37 1.90 2.68; W -1.32 1.79 -2.50; W -1.76 2.81 0.94; W 2.32 1.07 -2.34; W 3.31 -1.19 -0.62; W 1.12 -2.48 -2.33"}, "host_atoms_displaced_over_1_Å_at_the_start": {"N": 3, "W": 2}, "rise_in_the_cell's_pressure_on_insertion_GPa": 0.83, "estimated_change_at_a_relaxed_volume_eV": {"solution_energy": -0.02, "barrier": -0.19}, "at_the_top": {"neighbours": {"N": {"count": 8, "shortest_Å": 2.34, "mean_Å": 2.68}, "W": {"count": 10, "shortest_Å": 2.9, "mean_Å": 3.29}}, "charge_e": 1.59, "volume_Å³": 17.2, "moment_μB": 0.0, "atoms_near": "N 2.08 -0.55 0.93; N -1.87 -0.79 1.24; N 0.89 2.24 -0.57; N -1.04 -0.05 -2.37; N -0.81 1.93 1.61; N 2.27 0.01 -1.53; W -1.24 2.61 -0.19; W 1.33 -2.48 0.81; W 2.67 1.18 0.24; W -1.55 -1.94 -1.57; N 0.50 -2.31 -2.06; N -0.54 -3.13 0.21; W -3.19 -0.20 -0.12; W -1.28 -2.38 2.02; N -2.72 1.57 -1.28; W 1.61 1.71 -2.46; W -1.10 2.04 -2.74"}, "moving_most_across_the_top": "W, 4.8 Å from the guest", "at_the_end": {"neighbours": {"N": {"count": 8, "shortest_Å": 2.34, "mean_Å": 2.67}, "W": {"count": 10, "shortest_Å": 2.91, "mean_Å": 3.28}}, "charge_e": 1.59, "volume_Å³": 16.9, "moment_μB": 0.0}, "jump_Å": 2.39, "neighbours_left_behind": 13, "other_atoms_that_moved_over_1_Å": ["N 1.1"], "band": [[0.0, 0.0], [0.1, 0.16], [0.1, 0.78], [0.1, 1.09], [0.2, 1.33], [0.3, 1.31], [0.6, 2.04], [1.4, 4.54], [2.2, 4.72], [2.3, 5.0], [2.4, 4.9]], "moved_with_spin": false, "rise_in_the_cell's_pressure_from_start_to_top_GPa": 2.7}, "notes_on_the_results": {"doubts": ["The motion across the top is chiefly that of other atoms, so the barrier of the hopping atom's own step may differ.", "The end lies under 0.05 eV below the top, on the band or in the single points, so the guest may fall straight back."]}}, {"cell": 3, "solution_energy_eV": {"r²SCAN": -1.17, "PBEsol": -1.57, "RPBE": -0.8}, "barrier_eV": {"r²SCAN": 2.21, "PBEsol": 2.17, "RPBE": 1.9}, "top_over_the_element_eV": {"r²SCAN": 1.04, "PBEsol": 0.6, "RPBE": 1.1}, "end_over_start_eV": {"r²SCAN": -1.59, "PBEsol": -1.24, "RPBE": -1.47}, "log10_of_the_hop's_rate_per_s": {"100 °C": {"r²SCAN": -17.0, "PBEsol": -16.4, "RPBE": -12.7, "spread": 4.3}, "400 °C": {"r²SCAN": -3.4, "PBEsol": -3.1, "RPBE": -1.1, "spread": 2.3}}, "in_r²SCAN": {"start's_distance_from_the_void_Å": 1.0, "at_the_start": {"neighbours": {"N": {"count": 9, "shortest_Å": 2.36, "mean_Å": 2.7}, "W": {"count": 11, "shortest_Å": 2.97, "mean_Å": 3.25}}, "charge_e": 1.58, "volume_Å³": 16.5, "moment_μB": 0.0}, "host_atoms_displaced_over_1_Å_at_the_start": {}, "rise_in_the_cell's_pressure_on_insertion_GPa": 2.91, "estimated_change_at_a_relaxed_volume_eV": {"solution_energy": -0.13, "barrier": -0.42}, "at_the_top": {"neighbours": {"N": {"count": 5, "shortest_Å": 2.37, "mean_Å": 2.56}, "W": {"count": 13, "shortest_Å": 2.94, "mean_Å": 3.52}}, "charge_e": 1.63, "volume_Å³": 18.5, "moment_μB": 0.0, "atoms_near": "N 0.56 0.37 2.27; N -1.76 -1.14 -1.18; N 0.36 -2.29 0.68; N -0.02 1.16 -2.19; W 0.27 2.76 -0.99; W -0.25 -2.70 -1.22; W -2.03 0.61 -2.27; W 2.06 1.58 1.75; N 0.65 2.88 1.09; W 1.16 -1.60 2.48; W -1.55 0.58 2.81; N -1.90 2.17 1.67; N 0.25 -1.63 -2.93; N 2.97 -1.14 -1.09; N -2.88 -0.87 1.65; N -0.85 -1.34 3.06"}, "moving_most_across_the_top": "the guest", "at_the_end": {"neighbours": {"N": {"count": 8, "shortest_Å": 2.51, "mean_Å": 2.73}, "W": {"count": 13, "shortest_Å": 3.14, "mean_Å": 3.45}}, "charge_e": 1.71, "volume_Å³": 18.1, "moment_μB": 0.0}, "jump_Å": 2.81, "neighbours_left_behind": 10, "other_atoms_that_moved_over_1_Å": ["W 3.3", "N 2.1", "W 1.2"], "band": [[0.0, 0.0], [0.1, 1.16], [0.3, 1.01], [0.6, 1.37], [1.6, 2.23], [2.3, 2.0], [2.7, 1.35], [2.8, 0.46], [2.9, -0.13], [2.8, -1.18], [2.8, -1.58]], "other_bands'_tops_eV": ["2.83", "3.42 (unfinished)"], "moved_with_spin": false, "rise_in_the_cell's_pressure_from_start_to_top_GPa": 3.17}}, {"cell": 3, "solution_energy_eV": {"r²SCAN": -2.08, "PBEsol": -2.32, "RPBE": -1.89}, "barrier_eV": {"r²SCAN": 1.35, "PBEsol": 1.33, "RPBE": 1.37}, "top_over_the_element_eV": {"r²SCAN": -0.73, "PBEsol": -0.99, "RPBE": -0.51}, "end_over_start_eV": {"r²SCAN": 1.23, "PBEsol": 1.2, "RPBE": 1.18}, "log10_of_the_hop's_rate_per_s": {"100 °C": {"r²SCAN": -5.4, "PBEsol": -5.1, "RPBE": -5.6, "spread": 0.5}, "400 °C": {"r²SCAN": 3.0, "PBEsol": 3.2, "RPBE": 2.9, "spread": 0.3}}, "in_r²SCAN": {"start's_distance_from_the_void_Å": 0.4, "at_the_start": {"neighbours": {"N": {"count": 7, "shortest_Å": 2.42, "mean_Å": 2.64}, "W": {"count": 11, "shortest_Å": 3.06, "mean_Å": 3.33}}, "charge_e": 1.69, "volume_Å³": 17.6, "moment_μB": 0.0, "atoms_near": "N 2.18 -0.88 0.56; N -0.82 -1.37 -1.84; N 0.81 1.42 2.00; N 0.04 -1.38 2.21; N 0.15 2.48 -0.83; N -2.25 -1.40 0.59; W -2.78 -0.38 -1.22; N 2.35 -0.27 -1.98; W 0.74 -0.42 -3.04; W 2.47 0.31 2.04; W -0.42 0.32 3.19; W 1.01 2.98 0.85; W -2.98 0.66 1.42; W 1.57 -2.58 1.50; W -1.12 -3.03 1.00; W -0.43 2.13 -2.61; N -2.22 1.34 -2.30; W 0.50 -3.16 -1.52"}, "host_atoms_displaced_over_1_Å_at_the_start": {"N": 5, "W": 2}, "rise_in_the_cell's_pressure_on_insertion_GPa": 5.98, "estimated_change_at_a_relaxed_volume_eV": {"solution_energy": -0.53, "barrier": 0.09}, "at_the_top": {"neighbours": {"N": {"count": 6, "shortest_Å": 2.34, "mean_Å": 2.7}, "W": {"count": 9, "shortest_Å": 3.0, "mean_Å": 3.49}}, "charge_e": 1.79, "volume_Å³": 20.0, "moment_μB": 0.0, "atoms_near": "N -0.85 1.44 1.64; N 2.16 1.08 -1.08; N -2.42 0.08 -1.08; N -0.96 -2.49 -0.71; N 2.26 -1.45 -1.01; N 1.48 -2.12 1.35; W 0.76 -2.11 -1.99; W 1.00 1.72 2.49; W -2.91 -1.63 0.01; N 0.64 0.02 3.40; W 1.68 0.75 -2.95; N 0.43 2.19 -2.68; W 2.19 -0.93 2.59; W -1.21 3.24 0.68"}, "moving_most_across_the_top": "the guest", "at_the_end": {"neighbours": {"N": {"count": 6, "shortest_Å": 2.4, "mean_Å": 2.72}, "W": {"count": 11, "shortest_Å": 3.01, "mean_Å": 3.54}}, "charge_e": 1.78, "volume_Å³": 20.1, "moment_μB": 0.0}, "jump_Å": 2.27, "neighbours_left_behind": 10, "other_atoms_that_moved_over_1_Å": ["W 2.2", "N 1.4"], "band": [[0.0, 0.0], [0.0, 0.35], [0.2, 0.88], [0.5, 1.31], [0.8, 1.48], [1.3, 1.29], [1.5, 1.5], [1.4, 1.51], [1.5, 1.51], [1.7], [2.3, 1.36]], "other_bands'_tops_eV": ["1.67", "4.39 (unfinished)"], "moved_with_spin": false, "rise_in_the_cell's_pressure_from_start_to_top_GPa": -0.5}}], "run_times": ["a search for paths on the learned potential PET-MAD-S 1.6 (113 atoms): 4,388 s on 16 vCPUs (AMD EPYC).", "r²SCAN relaxations and elastic bands in our DFT code, for a guest in a void, 9 runs (113 atoms): 16 to 169 s each on one H100.", "searches for saddles and their ends with a learned potential, and not DFT, 9 runs (113 atoms): 8 to 59 s each on one shared H100.", "a search for paths on the learned potential PET-MAD-S 1.6, 4 runs (113 atoms): 1,264 to 2,807 s each on 4 vCPUs (AMD EPYC).", "r²SCAN relaxations and elastic bands in our DFT code, for a guest in a void, 3 runs (113 atoms): 283 to 3,476 s each on 16 vCPUs (AMD EPYC, Intel Xeon, Intel Xeon 6975P-C).", "searches for lower electronic states, and single points in r²SCAN, PBEsol and RPBE, in our DFT code, 4 runs (112 to 113 atoms): 30 to 104 s each on one H100.", "searches for lower electronic states, and single points in r²SCAN, PBEsol and RPBE, in our DFT code, 4 runs (113 atoms): 1,965 to 5,564 s each on 16 vCPUs (AMD EPYC, Intel Xeon, Intel Xeon 6975P-C).", "r²SCAN relaxation of an element's crystal in our DFT code (4 atoms): 338 s on 8 vCPUs (AMD EPYC).", "PBEsol relaxation of an element's crystal in our DFT code (4 atoms): 19 s on 8 vCPUs (AMD EPYC).", "RPBE relaxation of an element's crystal in our DFT code (4 atoms): 20 s on 8 vCPUs (AMD EPYC).", "searches for lower electronic states, and single points in r²SCAN, PBEsol and RPBE, in our DFT code (112 atoms): 30 s on one H200."]}